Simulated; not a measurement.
{"formula": "CrIr3", "space_group": "Pmmn", "property": "relaxed structure and formation energy", "method": {"name": "r²SCAN", "program": "dft", "known_error": "On magnetic metals in our tests, it missed measured formation enthalpies by 0.08 eV per atom and volumes by 2% on average. Its competing phases and elements may have used any of our builds. Put on one zero, their energies agreed within 0.13 meV per atom in nine of ten, but about one magnetic run in fifty ended in another state."}, "notes": ["A learned potential took the relaxation's first steps, and DFT finished it. No distortion of lower symmetry was looked for, except any that an order of spins or orbitals brings, so the crystal may be unstable against one.", "The values with spin–orbit coupling rest on a further run, with no atom moved and the spins started along c. All the others leave it out.", "The hull is built from a list of measured and predicted phases of these elements, in the same method. Most of those were relaxed by a learned potential and then loosely by DFT, which in a few left the potential's cell as it was.", "In our tests the cohesive energies of 22 transition metals missed by 0.4 eV per atom on average, and a compound carries its elements' errors in proportion.", "The states at the Fermi level are averaged over about 0.1 eV.", "A label such as Ir1 counts that element's sites, in the structure's order.", "The formation energy is relative to antiferromagnetic bcc Cr and fcc Ir.", "r²SCAN puts the magnetic metals Cr, Fe and Co too low in energy beside many of their compounds, so one that has been made can seem unstable, most of all where that element is among its competing phases. In our tests, the formation energies of CoSb, Co₂P, Zr₂Co, HfCo₂, FeGe, FeSi and Cr₃Si lay about 0.1 to 0.2 eV per atom above measured ones, but those of Pt's alloys with Cr or Fe (CrPt₃, FePt, FePt₃ and Fe₃Pt) lay about as far below.", "r²SCAN can give a metal moments that are too large, or that the real one lacks, and can choose the wrong order."], "structure": {"origin_choice": 2, "cell": {"a": 4.32, "b": 5.419, "c": 4.696}, "sites": [["Cr", "2a", 0.25, 0.25, 0.1665], ["Ir", "2b", 0.25, 0.75, 0.164], ["Ir", "4e", 0.25, 0.0012, 0.6687]], "relaxed_in": "r²SCAN", "before_relaxation": {"source": "a calculated one from the Alexandria database", "space_group": "Pmmn", "origin_choice": 2, "cell": {"a": 4.305, "b": 5.439, "c": 4.722}, "sites": [["Cr", "2a", 0.25, 0.25, 0.1682], ["Ir", "2b", 0.25, 0.75, 0.1602], ["Ir", "4e", 0.25, 0.0008, 0.6705]]}}, "values": {"formation_energy_eV_per_atom": -0.183, "energy_above_hull_meV_per_atom": 66, "cohesive_energy_eV_per_atom": 6.4, "band_gap_eV": 0.0, "states_at_fermi_level_per_eV_per_atom": 0.89, "unenhanced_sommerfeld_coefficient_mJ_per_K2_per_mol_of_atoms": 2.1, "density_g_per_cm3": 18.99, "volume_Å3_per_atom": 13.74, "magnetic_order": "antiferromagnetic", "kind_of_order_is_decided_in_this_method": true, "net_moment_μB_per_formula_unit": 0.0, "formation_energy_with_spin_orbit_eV_per_atom": -0.187, "band_gap_with_spin_orbit_eV": 0.0, "states_at_fermi_level_with_spin_orbit_per_eV_per_atom": 0.88, "dimensions_of_bonding": 3, "is_polar": false, "nearest_neighbours_Å": {"Cr–Ir": 2.66, "Ir–Ir": 2.66}, "neighbours": {"Cr": "12 Ir at 2.66 to 2.72 Å [anticuboctahedron]", "Ir1": "4 Cr (2 at 2.66 and 2 at 2.71 Å) and 8 Ir (4 at 2.66, 2 at 2.69 and 2 at 2.73 Å) [anticuboctahedron]", "Ir2": "8 Ir at 2.66 to 2.73 Å and 4 Cr (2 at 2.67, 1 at 2.70 and 1 at 2.72 Å) [anticuboctahedron]"}, "shortest_distances_of_other_pairs_Å": {"Cr–Cr": 3.8}, "lowest_mixture_of_other_formulas": [{"formula": "Cr3Ir7", "space_group": "C2/m", "share_of_atoms": 0.714, "formation_energy_eV_per_atom": -0.24, "structure_is_from": "Alexandria"}, {"formula": "CrIr7", "space_group": "Fm-3m", "share_of_atoms": 0.286, "formation_energy_eV_per_atom": -0.14, "structure_is_from": "Alexandria"}], "energy_above_that_mixture_meV_per_atom": 29}, "notes_on_the_results": {"notes": ["The crystal lies 66 meV per atom above another structure of this formula, one from the Materials Project in space group Pm-3m. That structure has a formation energy of −0.249 eV per atom and 13.8 Å³ per atom, and is listed with 4 atoms in its primitive cell. On its own mesh of k-points, that structure's gap is zero in r²SCAN. The Materials Project or the COD lists a sample in that space group."]}, "run_times": {"relaxation_and_ground_state": ["The learned potential PET-OMat, first guess at the structure, which DFT may not use (8 atoms): 12 s on 4 vCPUs (Intel Xeon).", "r²SCAN single point, 8 runs (8 atoms): from 14 s (420 k-points, light settings) to 34 s (420 k-points, spin-polarised, light settings) on 4 vCPUs (AMD EPYC), summing to 2.9 min.", "r²SCAN single point, 14 runs (spin-polarised): from 10 s (16 atoms, 210 k-points, light settings) to 24 s (16 atoms, 216 k-points, light settings) on 16 vCPUs, summing to 3.7 min.", "r²SCAN relaxation, 6 runs (spin-polarised): from 15 s (8 atoms, 300 k-points, 7 steps) to 24 s (8 atoms, 784 k-points, 4 steps) on 16 vCPUs (AMD EPYC), summing to 2.0 min.", "r²SCAN single point, 2 runs (8 atoms, spin-polarised, light settings): 54 s (360 k-points) and 57 s (432 k-points) on 4 vCPUs (AMD EPYC).", "r²SCAN single point with band energies (16 atoms, 392 k-points, bands at 195 k-points, spin-polarised): 37 s on 16 vCPUs (AMD EPYC).", "r²SCAN single point with density of states (16 atoms, 108 k-points, 864-point k-mesh for the density of states, spin-polarised): 33 s on 16 vCPUs (AMD EPYC).", "r²SCAN+SOC single point with density of states (16 atoms, 108 k-points, 864-point k-mesh for the density of states): 62 s on 16 vCPUs (AMD EPYC).", "Together these used 2.4 vCPU-hours."]}}